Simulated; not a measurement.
{"formula": "BaYCo4O7", "space_group": "Cmc2_1", "property": "refractive index and optical absorption", "method": {"name": "r²SCAN+U by independent particles, moved to HSE06's gap, without excitons, local fields, phonons or spin–orbit coupling", "program": "dft", "known_error": "We have no test on magnets, and in our tests on 54 other crystals with direct gaps over 1.2 eV, it missed the refractive index measured below the gap by 3% on average."}, "notes": ["In a magnet one shift for all transitions is crude, and those within an ion's own shell, which colour many such crystals, are missing.", "The onsets share the error of HSE06's gap. In our tests on 44 magnetic insulators of 3d metals, HSE06 missed the measured gap, mostly an edge of absorption, by 0.7 eV on average, and was usually too wide.", "The remaining notes are on the crystal's structure and ground state.", "In our tests on oxides, the gap in r²SCAN with a U missed measured ones by 0.5 eV on average, and was about as often too wide as too narrow.", "r²SCAN+U can choose the wrong magnetic order, or give one to a crystal that really has none.", "With a U, an order of the d orbitals can distort a crystal far more than it really does."], "values": {"refractive_index_at_long_wavelengths": 2.05, "electronic_permittivity": 4.21, "refractive_index_at_589_nm": 2.24, "refractive_index_at_589_nm_by_polarisation": {"along a": 2.21, "along b": 2.24, "along c": 2.28}, "birefringence_at_long_wavelengths": 0.047, "birefringence_at_589_nm": 0.067, "abbe_number": null, "onset_of_direct_absorption_at_1_per_μm_eV": 2.19, "onset_above_band_gap_eV": 0.03, "onset_of_direct_absorption_at_10_per_μm_eV": 2.47, "direct_absorption_at_589_nm_per_μm": 0, "efficiency_of_an_ideal_solar_cell_0.5_μm_thick_by_direct_absorption_percent": 17.6}, "structure": {"cell": {"a": 6.335, "b": 10.946, "c": 10.29}, "sites": [["Ba", "4a", 0, 0.1832, 0], ["Y", "4a", 0, 0.1534, 0.3687], ["Co", "4a", 0, 0.3411, 0.6764], ["Co", "4a", 0, 0.4985, 0.4387], ["Co", "8b", 0.2457, 0.098, 0.6917], ["O", "4a", 0, 0.0327, 0.7811], ["O", "4a", 0, 0.3354, 0.4851], ["O", "4a", 0, 0.4923, 0.2555], ["O", "8b", 0.2299, 0.4118, 0.0014], ["O", "8b", 0.2351, 0.2286, 0.2298]], "relaxed_in": "r²SCAN+U (U = 2.3 eV on Co)", "starting_structure": "a measured one from the Crystallography Open Database"}, "ground_state": {"method": "r²SCAN+U", "program": "dft", "energy_above_hull_meV_per_atom": 7, "magnetic_order": "antiferromagnetic"}, "notes_on_the_results": {"notes": ["Every transition is moved up by 1.07 eV, which makes the least direct gap 2.17 eV, as in HSE06. That is also its band gap, to within 0.02 eV.", "The transition across r²SCAN+U's least direct gap is forbidden or nearly so: its Kane energy 2|p|²/m is under 0.01 eV. No transition at that point up to 3.0 eV higher has a mean Kane energy of 1 eV.", "Some polarisation reaches 1 per μm at 2.17 eV, and at 2.28 eV all of them do, a spread of 0.11 eV. By axis, it is first reached at 2.17 eV along a, 2.27 eV along b and 2.28 eV along c.", "Up to 9 eV, the mean ε₂, smoothed, has peaks of 1.3 at 2.5 eV, 1.4 at 3.3 eV and 2.4 at 5.0 eV.", "The mean index doesn't rise from 656 nm to 486, where it is 2.17 and 2.09, so it has no Abbe number.", "Sunlight (AM1.5G) offers 11.2 mA/cm² above the band gap of 2.17 eV, of which a film 500 nm thick on a mirror, with no reflection at its front, absorbs 10.2. With only the radiative loss of a perfect absorber with that gap, a film's efficiency would be 17.6%.", "The remaining notes are on the crystal's structure and ground state.", "The crystal's relaxation began in space group P6_3mc with 26 atoms in the primitive cell, and didn't keep that symmetry."]}, "run_times": {"this_property": ["HSE06 single point with band energies (52 atoms, 8 k-points, bands at 7 k-points, spin-polarised): 4.2 min on 32 vCPUs (AMD EPYC).", "r²SCAN+U single point with independent-particle optics, 2 runs (52 atoms, 54 k-points, spin-polarised): 5.2 min (1 k-point for the optics, 186 empty bands) and 76 min (273 empty bands) on 16 vCPUs (AMD EPYC).", "Together these used 24 vCPU-hours."]}}